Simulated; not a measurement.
{"formula": "Na4IrO4", "space_group": "I4/m", "property": "relaxed structure and formation energy", "method": {"name": "r²SCAN", "program": "dft", "known_error": "On oxides and halides in our tests, it missed measured formation enthalpies by 0.07 eV per atom and volumes by 1% on average. Its competing phases and elements may have used any of our builds. Put on one zero, their energies agreed within 0.13 meV per atom in nine of ten, but about one magnetic run in fifty ended in another state."}, "notes": ["A learned potential took the relaxation's first steps, and DFT finished it. No distortion of lower symmetry was looked for, except any that an order of spins or orbitals brings, so the crystal may be unstable against one.", "The values with spin–orbit coupling rest on a further run, with no atom moved and the spins started along c. All the others leave it out.", "The hull is built from a list of measured and predicted phases of these elements, in the same method. Most of those were relaxed by a learned potential and then loosely by DFT, which in a few left the potential's cell as it was.", "In our tests the cohesive energies of 22 transition metals missed by 0.4 eV per atom on average, and a compound carries its elements' errors in proportion.", "The formation energy is relative to bcc Na, fcc Ir and O₂ molecules.", "Its gap is called direct or indirect in the zone of the magnetic cell, which is twice as large as the crystal's primitive cell and folds its bands.", "With spin–orbit coupling a gap in r²SCAN is usually too narrow, so it needn't be nearer the real one than the gap without.", "The magnetic orders were compared without spin–orbit coupling, which is strong on Ir, and can change which is lowest.", "r²SCAN can choose the wrong magnetic order, or give one to a crystal that really has none."], "caution": "Some of these results are doubtful; see the notes after them.", "values": {"formation_energy_eV_per_atom": -1.438, "energy_above_hull_meV_per_atom": 0, "cohesive_energy_eV_per_atom": 3.97, "band_gap_eV": 1.06, "gap_is_direct": false, "least_direct_gap_eV": 1.08, "density_g_per_cm3": 4.87, "volume_Å3_per_atom": 13.19, "magnetic_order": "antiferromagnetic", "kind_of_order_is_decided_in_this_method": true, "net_moment_μB_per_formula_unit": 0.0, "formation_energy_with_spin_orbit_eV_per_atom": -1.443, "band_gap_with_spin_orbit_eV": 0.96, "dimensions_of_bonding": 3, "is_polar": false, "nearest_neighbours_Å": {"Ir–O": 1.91, "Na–O": 2.27}, "neighbours": {"Na": "5 O at 2.27 to 2.51 Å [distorted NaO₅ square pyramid]", "Ir": "4 O at 1.91 Å [IrO₄ square]", "O": "1 Ir at 1.91 Å and 5 Na at 2.27 to 2.51 Å"}, "shortest_distances_of_other_pairs_Å": {"Na–Na": 3.08, "Na–Ir": 3.22}, "lowest_mixture_of_other_formulas": [{"formula": "Na3IrO4", "space_group": "C2/m", "share_of_atoms": 0.711, "formation_energy_eV_per_atom": -1.464, "structure_is_from": "our own calculations"}, {"formula": "Na2O", "space_group": "Fm-3m", "share_of_atoms": 0.267, "formation_energy_eV_per_atom": -1.356, "structure_is_from": "the Materials Project"}, {"formula": "Ir", "share_of_atoms": 0.022}], "energy_above_that_mixture_meV_per_atom": -36}, "structure": {"cell": {"a": 7.105, "c": 4.703}, "sites": [["Na", "8h", 0.1966, 0.4085, 0], ["Ir", "2a", 0, 0, 0], ["O", "8h", 0.0846, 0.7441, 0]], "relaxed_in": "r²SCAN", "before_relaxation": {"source": "a calculated one from the Materials Project", "space_group": "I4/m", "cell": {"a": 7.082, "c": 4.698}, "sites": [["Na", "8h", 0.1962, 0.4097, 0], ["Ir", "2a", 0, 0, 0], ["O", "8h", 0.0858, 0.7423, 0]]}}, "measured": ["The measured magnetic order is antiferromagnetic, by magnetic susceptibility, on a powder, at low temperature (Kanungo et al., arXiv:1502.02275, 2015).", "The measured Néel temperature is about 25 K, by magnetic susceptibility, on a powder (Kanungo et al., arXiv:1502.02275, 2015).", "The measured Weiss temperature is −74 K, fitted between 100 and 400 K, from the magnetic susceptibility, on a powder (Kanungo et al., arXiv:1502.02275, 2015).", "A real order can be non-collinear, or repeat over a longer distance than any of the few arrangements that are calculated."], "notes_on_the_results": {"notes": ["Through its 5 O, Na shares edges with 7 Na and 1 Ir, and corners with 6 Na (Na–O–Na 82 to 163°) and 3 Ir. Through its 4 O, Ir shares edges with 4 Na, and corners with 12 Na.", "Learned potentials relaxed some other structures of this formula and put them higher, and DFT didn't calculate them, so one may still be lower. The nearest is in space group C2/m, and is estimated to lie about 55 meV per atom higher.", "The relaxed crystal is itself among the listed phases, one from the Materials Project, and the Materials Project or the COD lists a sample in its space group.", "Without a U, the gap in r²SCAN of a compound with moments on an open d shell can be several times too narrow."]}, "run_times": {"relaxation_and_ground_state": ["r²SCAN single point, 8 runs: from 4 s (9 atoms, 96 k-points, light settings) to 9 s (18 atoms, 48 k-points, spin-polarised, light settings) on 4 vCPUs, summing to 56 s.", "r²SCAN single point, 4 runs (spin-polarised): from 6 s (36 atoms, 3×3×3 k-mesh, light settings) to 8 s (36 atoms, 48 k-points, light settings) on 16 vCPUs (AMD EPYC), summing to 28 s.", "r²SCAN relaxation (9 atoms, 160 k-points, spin-polarised, 6 steps): 7 s on 16 vCPUs (AMD EPYC).", "r²SCAN single point with band energies, 2 runs (18 atoms, 160 k-points, spin-polarised): 7 s (bands at 8 k-points) and 10 s (bands at 38 k-points) on 16 vCPUs (AMD EPYC).", "r²SCAN single point with band energies (18 atoms, 24 k-points, bands at 10 k-points, spin-polarised): 12 s on 4 vCPUs (AMD EPYC).", "r²SCAN+SOC single point with band energies, 2 runs (18 atoms, 24 k-points): 26 s (bands at 10 k-points) and 2.0 min (with a search for the band edges over many further k-points) on 16 vCPUs (AMD EPYC).", "Together these used 57 vCPU-minutes."]}}